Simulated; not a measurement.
{"formula": "Ba2U(SH)S4", "space_group": "Cmc2_1", "property": "relaxed structure and formation energy", "method": {"name": "r²SCAN+rVV10", "program": "dft", "known_error": "On compounds of Pa to Cm in our tests, with or without rVV10, it missed over 50 measured formation enthalpies by 0.07 to 0.08 eV per atom and 147 volumes by 2.2% on average. Its competing phases and elements may have used any of our builds. Put on one zero, their energies agreed within 0.13 meV per atom in nine of ten, but about one magnetic run in fifty ended in another state."}, "notes": ["A learned potential took the relaxation's first steps, and DFT finished it. No distortion of lower symmetry was looked for, except any that an order of spins or orbitals brings, so the crystal may be unstable against one.", "The values with spin–orbit coupling rest on a further run, with no atom moved and the spins started along c. All the others leave it out. With Pa to Cm we haven't tested the coupling's effect on the formation energy against measurement, and it can differ much between functionals and between programs.", "The hull is built from a list of measured and predicted phases of these elements, in the same method. Most of those were relaxed by a learned potential and then loosely by DFT, which in a few left the potential's cell as it was.", "In our tests the cohesive energies of Th to Cm missed by up to 1 eV per atom.", "A label such as Ba1 counts that element's sites, in the structure's order.", "Our list of phases has no other structure of this formula, so none was compared.", "A partly filled 5f shell has several states in r²SCAN, and a calculation can end in one that is up to 0.1 eV per atom above the lowest, with another gap and another ranking of the magnetic orders.", "The moments on uranium are the spins alone, without the orbital moment, which opposes the spin and is usually as large or larger. The real moments on uranium, and their order, may be quite different, or they may vanish.", "Uranium has no stable isotope, so this crystal is radioactive.", "Its gap is called direct or indirect in the zone of the magnetic cell, which is twice as large as the crystal's primitive cell and folds its bands. r²SCAN puts the filled 5f levels of uranium too high and the empty ones too low, so the real gap may be much wider than r²SCAN's.", "With spin–orbit coupling a gap in r²SCAN+rVV10 is usually too narrow, so it needn't be nearer the real one than the gap without.", "r²SCAN+rVV10 can choose the wrong magnetic order, or give one to a crystal that really has none."], "structure": {"cell": {"a": 4.201, "b": 17.515, "c": 12.417}, "sites": [["Ba", "4a", 0, 0.1138, 0], ["Ba", "4a", 0, 0.1266, 0.3643], ["U", "4a", 0, 0.1913, 0.6731], ["H", "4a", 0, 0.473, 0.3072], ["S", "4a", 0, 0.0532, 0.6477], ["S", "4a", 0, 0.2957, 0.0346], ["S", "4a", 0, 0.3084, 0.3128], ["S", "4a", 0, 0.34, 0.6798], ["S", "4a", 0, 0.4986, 0.9087]], "relaxed_in": "r²SCAN+rVV10", "before_relaxation": {"source": "a calculated one from the Alexandria database", "space_group": "Cmc2_1", "cell": {"a": 4.207, "b": 17.926, "c": 12.61}, "sites": [["Ba", "4a", 0, 0.1128, 0], ["Ba", "4a", 0, 0.1293, 0.37], ["U", "4a", 0, 0.1963, 0.6727], ["H", "4a", 0, 0.4724, 0.3047], ["S", "4a", 0, 0.0625, 0.6374], ["S", "4a", 0, 0.2903, 0.036], ["S", "4a", 0, 0.3082, 0.3105], ["S", "4a", 0, 0.3422, 0.6819], ["S", "4a", 0, 0.4989, 0.9045]]}}, "values": {"formation_energy_eV_per_atom": -1.772, "energy_above_hull_meV_per_atom": 10, "cohesive_energy_eV_per_atom": 4.9, "band_gap_eV": 1.06, "gap_is_direct": true, "least_direct_gap_eV": 1.06, "density_g_per_cm3": 4.9, "volume_Å3_per_atom": 25.38, "magnetic_order": "antiferromagnetic", "kind_of_order_is_decided_in_this_method": true, "net_moment_μB_per_formula_unit": 0.0, "formation_energy_with_spin_orbit_eV_per_atom": -1.781, "band_gap_with_spin_orbit_eV": 0.81, "dimensions_of_bonding": 3, "is_polar": true, "nearest_neighbours_Å": {"H–S": 1.35, "U–S": 2.44, "Ba–S": 3.09}, "neighbours": {"Ba1": "8 S at 3.13 to 3.45 Å", "Ba2": "8 S (7 at 3.09 to 3.28 and 1 at 3.75 Å) [1 more S at 4.14 Å]", "U": "6 S (1 at 2.44, 1 at 2.61 and 4 at 2.72 Å) [US₆ octahedron, uneven bonds, angles 79 to 101°]", "H": "1 S at 1.35 Å, facing 1 S at 2.88 Å (S–H···S 110°)", "S1": "1 U at 2.44 Å and 2 Ba at 3.45 and 3.75 Å", "S2 and S3": "2 U at 2.72 Å (101° apart) and 3 Ba at 3.21 to 3.42 Å", "S4": "1 U at 2.61 Å and 4 Ba (2 at 3.16 and 2 at 3.17 Å)", "S5": "1 H at 1.35 Å and 4 Ba (2 at 3.09 and 2 at 3.13 Å)"}, "shortest_distances_of_other_pairs_Å": {"Ba–U": 4.0}, "lowest_mixture_of_other_formulas": [{"formula": "Ba2US4", "space_group": "Pbam", "share_of_atoms": 0.324, "formation_energy_eV_per_atom": -2.22, "structure_is_from": "Alexandria"}, {"formula": "Ba(SH)2", "space_group": "P2_1/c", "share_of_atoms": 0.278, "formation_energy_eV_per_atom": -1.134, "structure_is_from": "our own calculations"}, {"formula": "Ba2US6", "space_group": "P4_2/nmc", "share_of_atoms": 0.25, "formation_energy_eV_per_atom": -1.781, "structure_is_from": "the Materials Project"}, {"formula": "BaU2S5", "space_group": "P2_1/c", "share_of_atoms": 0.148, "formation_energy_eV_per_atom": -2.038, "structure_is_from": "the Materials Project"}], "energy_above_that_mixture_meV_per_atom": 10}, "notes_on_the_results": {"notes": ["Through its 8 S, Ba1 shares faces with 3 Ba, edges with 3 Ba and 3 U, and corners with 4 Ba and 3 U. Through its 8 S, Ba2 shares faces with 3 Ba and 1 U, edges with 3 Ba and 2 U, and corners with 4 Ba and 2 U. Through its 6 S, U shares a face with 1 Ba, edges with 5 Ba and 2 U, and corners with 5 Ba.", "The formation energy is relative to bcc Ba, α-U, H₂ molecules and orthorhombic S₈."]}, "run_times": {"relaxation_and_ground_state": ["The learned potential PET-OMat, first guess at the structure, which DFT may not use (18 atoms): 10 s on 4 vCPUs (AMD EPYC).", "r²SCAN+rVV10 single point (18 atoms, 24 k-points, spin-polarised): 34 s on 4 vCPUs (Intel Xeon).", "r²SCAN+rVV10 single point, 12 runs: from 11 s (18 atoms, 81 k-points, light settings) to 4.4 min (36 atoms, 72 k-points, spin-polarised) on 16 vCPUs (Intel Xeon), summing to 11 min.", "r²SCAN+rVV10 relaxation (18 atoms, 81 k-points, spin-polarised, 11 steps): 9.2 min on 16 vCPUs (Intel Xeon).", "r²SCAN+rVV10 single point, 2 runs (36 atoms, 40 k-points, spin-polarised, light settings): 2.4 to 2.8 min each on 16 vCPUs (Intel Xeon).", "r²SCAN+rVV10 single point with band energies, 4 runs (36 atoms, spin-polarised): from 33 s (8 k-points, bands at 11 k-points) to 4.0 min (72 k-points, bands at 18 k-points) on 16 vCPUs (Intel Xeon), summing to 11 min.", "r²SCAN+rVV10+SOC single point with band energies, 2 runs (36 atoms, 8 k-points): 87 s (bands at 11 k-points) and 2.2 min (with a search for the band edges over many further k-points) on 16 vCPUs (Intel Xeon).", "Together these used 11 vCPU-hours."]}}